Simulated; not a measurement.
{"formula": "CoNiSi4", "space_group": "R-3m", "property": "surface energy and work function", "of": {"face": "(1 0 -1 1)", "terminations": ["Si, with Ni at 0.41 Å beneath it as cut", "Si, with Co at 0.40 Å beneath it as cut"]}, "method": {"name": "r²SCAN on a slab", "program": "dft", "known_error": "In our r²SCAN tests, work functions were 0.2 eV too low on average and up to 0.7 (37 faces of 16 crystals), and five elements' mean surface energies within 21% of measurement; compounds' are untested."}, "notes": ["The slab has no spin, so any moment that Co or Ni would take up at the face is left out.", "The surface stress is rough: in our test on one face of a metal, it went from 0.8 to 1.9 N/m with the mesh and the thickness.", "The cut breaks 17.0 Si–Si (2.62 to 2.67 Å), 12.7 Co–Si (2.30 Å) and 12.7 Ni–Si (2.32 Å) bonds per nm², for the two new faces together.", "The slab's two sides differ, so its energy and stress are their means, and any pair of numbers is in the order of the terminations.", "The slab is bare and stoichiometric. A learned potential (PET-OMat) chose its cut and starting positions, from which r²SCAN relaxed it, with its middle held. A reconstruction may have been missed, and no other thickness was tried."], "values": {"mean_surface_energy_J_per_m2": 2.08, "work_function_eV": [5.15, 4.91], "mean_tensile_surface_stress_averaged_over_directions_N_per_m": 2.5, "outer_atoms_move_out_from_slab_middle_A": [{"Si": -0.07}, {"Si": -0.09}]}, "structure": {"cell": {"a": 3.772, "c": 18.473}, "sites": [["Co", "3a", 0, 0, 0], ["Ni", "3b", 0, 0, 0.5], ["Si", "6c", 0, 0, 0.1232], ["Si", "6c", 0, 0, 0.373]], "relaxed_in": "r²SCAN", "starting_structure": "a calculated one from the Materials Project", "slab": {"atoms": 30, "thickness_A": 16.1, "surface_cell": {"a": 3.77, "b": 6.53, "gamma": 106.8}}}, "ground_state": {"method": "r²SCAN", "program": "dft", "energy_above_hull_meV_per_atom": 0, "magnetic_order": "none"}, "notes_on_the_results": {"notes": ["Another cut of this face gives 2.07 J/m²."]}, "run_times": {"this_property": ["The learned potential PET-OMat, first guess at the structure, which DFT may not use (6 atoms): 11 s on 4 vCPUs (AMD EPYC).", "The learned potential PET-OMat, screening and relaxations of candidate slabs, 3 runs (at most 112 atoms): from 25 s (1 face) to 2.6 min (13 faces) on 16 vCPUs, summing to 3.8 min.", "r²SCAN relaxation in a fixed cell, 4 runs (cell with vacuum): from 12 s (18 atoms, 100 k-points, 5 steps) to 68 s (60 atoms, 30 k-points, 5 steps) on 16 vCPUs (AMD EPYC), summing to 2.9 min.", "r²SCAN single point, 4 runs: from 18 s (6 atoms, 2,475 k-points) to 2.5 min (30 atoms, 135 k-points, cell with vacuum) on 4 vCPUs, summing to 4.5 min.", "r²SCAN single point, 4 runs: from 13 s (18 atoms, 225 k-points, cell with vacuum) to 1.8 min (60 atoms, 72 k-points, cell with vacuum) on 16 vCPUs (AMD EPYC), summing to 3.9 min.", "Together these used 3.1 vCPU-hours.", "These runs were for 4 cuts of its faces together."]}}